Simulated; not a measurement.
{"property": "adsorption energy", "adsorbate": "Hacac", "adsorbate_name": "acetylacetone (enol)", "adsorbate_formula": "C5H8O2", "surface": "bare Au(111)", "series": ["Adsorption of Hacac on the close-packed faces of bare metals, changing the metal"], "definition": "The energy of the slab with one adsorbate, less those of the relaxed clean slab and the free adsorbate, so that a negative one means binding. It has no zero-point, thermal or spin–orbit term.", "method": "Plane-wave PAW DFT, with a dipole correction and Gaussian smearing of 0.2 eV, extrapolated to none. r²SCAN+rVV10 relaxed the slabs at a cutoff of 570 eV with a shifted 2×2 mesh, and their energies are single points with a shifted 4×4 mesh. rev-vdW-DF2 and vdW-DF2 each relaxed the lowest structure and its references again, with no search of its own (so a looser form may be lower in it) and with the slab scaled to its own lattice, at 510 eV (570 for vdW-DF2). The free adsorbate is in a box, at Γ with 0.01 eV of smearing, relaxed from a conformer that the learned potential OrbMol chose. The DFT code's cutoffs are the middle of a smooth edge, and its single points have its search for lower electronic states. The slab's runs have no spin.", "slab": "The slab was cut from the bulk crystal, with 4 atomic layers. The lowest 2 are held at the bulk's places. Its cell has 64 Au, and one adsorbate on one side, which is 0.86 per nm².", "search": "The learned potential PET-MAD with D3 and another learned potential proposed poses from 240 starts and 48 further moves. DFT took a few steps in 10 trials, and went on to relax 4. The search was for the whole molecule, and didn't look for its reactions, whose products may lie much lower. Starts were put in contact, so a barrier may lie between the gas and a structure here.", "known_errors": "Against 16 measured energies of NH₃ and small organic molecules on Cu, Ag, Au and Pt, r²SCAN+rVV10 failed our check. It missed them by 0.22 eV on average (31% of their mean), always binding too strongly, and changes between like cases by 0.22 eV (42%). The other methods' errors in the energies were 11% in rev-vdW-DF2, 34% in vdW-DF2 and 55% in RPBE (4 cases). Against the RPA on its own structures, on Cu, Ru, Mo and TiN, r²SCAN+rVV10 bound molecules more strongly by 0.42 eV on average (44%, in 38 cases), and atoms and radicals by 0.45 eV (12%, in 17). rev-vdW-DF2 did so by 21% and 13%. In 70 random cases, two searches that were at least as thorough as this one differed by over 0.05 eV in five (by up to 1.2 eV, or about 50%), and in a sixth only one of them found a minimum with the molecule whole. So a lower structure is missed in a few per cent or more. In 25 cases, 1.3 to 2 times the area moved the energy by 0.02 eV on average (1%), and 0.19 at most. On ten metallic faces two more held layers moved CO's and O's energies by 0.06 eV on average (2%), and by 0.13 at most.", "notes": ["The slab lacks the real face's herringbone reconstruction."], "adsorption_energy_eV": {"r²SCAN+rVV10": -0.86, "rev-vdW-DF2": -0.63, "vdW-DF2": -0.58}, "agreement": "The 3 functionals agree on the sign. They span 0.28 eV, or 33% of r²SCAN+rVV10's value.", "log10_of_the_desorption_rate_per_s": {"about": "Only an estimate, which takes the binding energy for the barrier. Its prefactor of 1e16 per second is assumed, and could be off by two or three powers of ten. Each 0.1 eV of error in the energy is about another, and r²SCAN+rVV10 mostly binds too strongly, so the true rate is probably higher, and may lie outside the range. A reaction may come first.", "150 °C": {"r²SCAN+rVV10": 6, "range_over_the_functionals": [6, 9]}, "300 °C": {"r²SCAN+rVV10": 8, "range_over_the_functionals": [8, 11]}}, "in_r²SCAN+rVV10": {"geometry": {"about": "A bond here is a distance within 0.4 Å of the sum of two covalent radii, or 0.3 Å with H.", "binding": "No atom of it is within bonding distance of the surface, and it has no ordinary hydrogen bond.", "pair_that_comes_nearest_to_a_bond_ang": {"adsorbate O to surface Au": 2.94}, "height_of_its_lowest_O_over_the_outermost_Au_ang": 2.92, "largest_move_in_the_slab_but_for_H_ang": {"Au": 0.04}, "shortest_distance_to_its_periodic_images_ang": 5.08}, "parts_of_the_energy_eV": {"straining_the_slab": 0.01, "straining_the_adsorbate": 0.02, "between_its_periodic_images_without_the_slab": -0.01, "joining_the_two_in_those_shapes": -0.88}, "rVV10's_term_within_the_whole_eV": -0.54, "bader_charges_e": {"net_on_the_adsorbate's_atoms": 0.03}, "dipole_of_the_free_adsorbate_debye": 3.12, "work_function_clean_and_covered_eV": [5.26, 4.59], "d_band_centre_of_the_clean_site_from_the_fermi_level_eV": {"Au": -3.66}, "structure": {"about": "In Å, from the slab's nearest atom, with z along the outward normal.", "cell_ang": [[11.597, 0.0, 0.0], [-5.799, 10.044, 0.0], [0.0, 0.0, 28.0]], "adsorbate": ["C -2.45 5.04 3.31", "C -1.23 4.20 3.11", "O -0.12 4.76 2.95", "C -1.34 2.78 3.16", "C -0.19 2.00 3.19", "C -0.19 0.54 3.39", "O 0.99 2.55 3.07", "H -3.35 4.56 2.92", "H -2.31 6.03 2.86", "H -2.60 5.19 4.39", "H -2.30 2.31 3.29", "H 0.23 0.31 4.38", "H -1.19 0.11 3.31", "H 0.47 0.06 2.65", "H 0.81 3.56 2.97"], "nearest_atoms_of_the_slab": ["Au 0.00 0.00 0.00", "Au 0.01 5.05 0.03", "Au -2.91 5.04 -0.01", "Au 1.46 2.52 0.02", "Au -1.47 2.52 0.06", "Au -1.45 7.55 0.03", "Au 2.90 0.01 0.04", "Au -4.36 2.52 0.04", "Au -2.91 0.01 0.04", "Au 1.45 -2.50 0.03", "Au -5.80 5.03 0.04", "Au 2.90 5.03 0.04"]}}, "as_the_other_functionals_relaxed_it": {"rev-vdW-DF2": {"lattice_longer_by_percent": 0.8, "distance_from_its_H_to_Au_ang": 2.68}, "vdW-DF2": {"lattice_longer_by_percent": 6.2, "distance_from_its_O_to_Au_ang": 3.17}}, "orbital_levels_from_the_vacuum_eV": {"about": "An empty level within 1.2 eV of the vacuum is left out.", "r²SCAN+rVV10": {"free_adsorbate": {"highest_filled": -6.14, "lowest_empty": -2.11}}}, "runs_below": "They are those on the slab with its adsorbate, and any that ran out of memory. The references' had like inputs, and are left out with their warnings. The first steps were stopped after six on purpose, which the DFT code can call a failure.", "run_times": ["relaxations with a learned potential, and not DFT (79 atoms): 42 s on one shared H100.", "search for poses with the learned potential PET-MAD-S 1.6.0 and D3 (79 atoms): 1,447 s on 16 vCPUs (AMD EPYC).", "r²SCAN+rVV10 first steps from several poses in the DFT code, 3 runs (79 atoms): 518 to 1,110 s each on 8 vCPUs (AMD EPYC).", "r²SCAN+rVV10 relaxation, 4 runs (79 atoms): 90 to 1,225 s each on 8 vCPUs (AMD EPYC).", "r²SCAN+rVV10 single point (79 atoms): 1,595 s on 16 vCPUs (Intel Xeon).", "rev-vdW-DF2 relaxation (79 atoms): 278 s on 8 vCPUs (AMD EPYC).", "rev-vdW-DF2 single point (79 atoms): 92 s on 16 vCPUs (AMD EPYC).", "vdW-DF2 relaxation (79 atoms): 1,554 s on 8 vCPUs (Intel Xeon).", "vdW-DF2 single point (79 atoms): 147 s on 16 vCPUs (AMD EPYC)."]}